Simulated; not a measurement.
{"material": "Pm-3m TiRe(110) on Pbcn FeAl₃Si₂(110)", "family": "joints between two conductors", "design": {"substrate": "FeAl3Si2", "film": "TiRe", "fit": 1}, "method": "One abrupt interface between two stoichiometric slabs in vacuum, at 0 K, with the film strained to the substrate. Indices are on the axes of each space group's standard setting. Each crystal was relaxed beforehand in r²SCAN+rVV10 in VASP. The learned potential PET-MAD ranked its faces and endings, and with D3 chose the arrangement, and but for magnetic metals and some other magnets set the film's thinning and inner displacements and each slab's far face, which DFT holds as they are. r²SCAN+rVV10 in our DFT code (PAW, 480 eV, dipole correction) relaxed up to 6 Å on each side of the interface, and the same atoms of each slab alone, for up to three pairs of endings. The values are those of the pair with the highest work of separation less the cost of its two cuts, which is the potential's less what the bare slabs gain in DFT.", "check_against_measurements": {"summary": "The works were compared with published values for 30 pairs. The 6 pairs of solid elements, whose values rest on estimated surface energies, were 0.27 J/m² off (root mean square), but the 24 of a metal on a carbide, nitride or boride, mostly measured as liquid drops and then raised by 28% (the median by which the solid metals' calculated surface energies exceed their liquids' measured surface tensions), were 1.3 J/m² too high on average, and their differences hardly beat predicting none (1.15 against 1.26 J/m²). The work functions of 41 faces, nearly all of elements, were 0.31 eV off, and 0.11 eV too low on average. Works between other compounds, and the distance, are unchecked. About a fifth of the library was added after this comparison: most of its magnets, ordered alloys and semimetals, every crystal of over 24 atoms, and those with Pr, Nd or a noble gas.", "properties": {"work of separation": {"bar": "missed, with an error in a change of 1.18 J/m², against a bar of 0.45 and 1.44 for predicting no change", "least_change_taken_as_resolved": "1.45 J/m²"}, "contact potential": {"bar": "missed, with an error in a change of 0.41 eV, against a bar of 0.30 and 0.82 for predicting no change", "least_change_taken_as_resolved": "0.45 eV"}}}, "warnings": ["Nothing tests how far the two crystals would react in time, or whether this interface could be grown. Other faces, endings or oxygen contents can give very different values."], "caution": "Some of these results are doubtful; see the notes after them.", "substrate": {"formula": "FeAl3Si2", "space_group": "Pbcn", "lattice_lengths_A": [6.012, 6.014, 9.382], "face": "(110)", "cells_in_the_ending": 1, "outer_planes_before_relaxing": "Al₄Si₄, Al₂Si₂ at 1.3 Å, Fe₄Al₄ at 2.2 Å, Al₂Si₂ at 3.0 Å", "on_the_relaxed_bare_face": "each element's outermost atom lies at a depth of 0.0 Å for Si, 0.0 Å for Al and 2.3 Å for Fe", "bare_work_function_eV": 4.63}, "film": {"formula": "TiRe", "space_group": "Pm-3m", "lattice_lengths_A": [3.097, 3.097, 3.097], "face": "(110)", "cells_in_the_ending": 1, "outer_planes_before_relaxing": "TiRe, TiRe at 2.2 Å", "on_the_relaxed_bare_face": "each element's outermost atom lies at a depth of 0.0 Å for Re and 0.0 Å for Ti", "note": "The lattice lengths are the unstrained crystal's, and the bare levels the strained film's.", "bare_work_function_eV": 4.83}, "fit": "6 cells of TiRe(110) on 1 of FeAl₃Si₂(110), with [1-10] along [1-10], in 79.8 Å² and 144 atoms; the film is strained by +1.0% and −2.9% in the plane and +1.2% along its normal", "values": {"work_of_separation_J_per_m2": 4.14, "shortest_distance_across_A": 2.41, "contact_potential_eV": 0.2}, "standard_errors": {}, "definitions": {"work_of_separation_J_per_m2": "The energy to part the interface into two relaxed slabs, with the film still strained.", "shortest_distance_across_A": "The shortest distance between an atom of the substrate and one of the film.", "contact_potential_eV": "The film's work function less the substrate's, on the bare faces that join."}, "search": ["the learned potential PET-MAD, with D3's dispersion, relaxed 32 placings of 2 pairs of endings, and has a work of separation of 4.66 J/m² for this one", "FeAl₃Si₂ ends, before relaxing and in one cell of its face, in Al₄Si₄, Al₂Si₂ at 1.3 Å, Fe₄Al₄ at 2.2 Å, Al₂Si₂ at 3.0 Å", "TiRe ends, before relaxing and in one cell of its face, in TiRe, TiRe at 2.2 Å"], "other_endings": ["in the same DFT with FeAl₃Si₂ ending in Al₂Si₂, Fe₄Al₄ at 1.0 Å, Al₂Si₂ at 1.8 Å, which ranks 0.19 J/m² behind: contact potential +0.40 eV and work of separation 3.93 J/m², with a bare work function of 4.43 eV for FeAl₃Si₂ and Ti–Si nearest across (its joined cell's furthest atom, of Al, moved 0.54 Å)"], "bonding": "shortest distance across 2.41 Å (Re–Si, the film's atom first); contacts within 1.17 times their covalent radii and 0.7 Å of both atoms' shortest: Re–Si 8.8 per nm² at 2.41–2.77 Å, Ti–Si 8.8 per nm² at 2.52–3.12 Å, Re–Al 13.8 per nm² at 2.52–3.12 Å, Ti–Al 13.8 per nm² at 2.70–3.18 Å", "structure": {"cell_A": [[8.503, 0.0, 0.0], [0.0, 9.382, 0.0], [0.0, 0.0, 38.4]], "symbols": "Al Al Si Si Fe Fe Al Al Al Al Fe Fe Si Si Al Al Si Si Al Al Al Al Si Si Al Al Si Si Fe Fe Al Al Al Al Fe Fe Si Si Al Al Si Si Al Al Al Al Si Si Al Al Si Si Fe Fe Al Al Al Al Fe Fe Si Si Al Al Si Si Al Al Al Al Si Si Ti Re Ti Re Ti Re Ti Re Ti Re Ti Re Ti Re Ti Re Ti Re Ti Re Ti Re Ti Re Ti Re Ti Re Ti Re Ti Re Ti Re Ti Re Ti Re Ti Re Ti Re Ti Re Ti Re Ti Re Ti Re Ti Re Ti Re Ti Re Ti Re Ti Re Ti Re Ti Re Ti Re Ti Re Ti Re Ti Re", "substrate_atoms": 72, "positions_from_the_learned_potential_A": [[6.35, 8.01, 7.06], [2.1, 6.08, 7.04], [6.36, 1.52, 7.43], [2.1, 3.17, 7.43], [4.19, 7.02, 7.94], [8.45, 7.05, 7.94], [4.17, 9.37, 7.66], [8.43, 4.71, 7.66], [0.03, 0.02, 7.62], [4.28, 4.67, 7.63], [4.26, 2.34, 8.05], [0.02, 2.36, 8.05], [2.06, 7.97, 8.57], [6.31, 6.1, 8.56], [2.13, 1.18, 8.88], [6.38, 3.51, 8.87], [4.92, 7.91, 9.94], [0.66, 6.17, 9.94], [7.52, 8.16, 9.92], [3.28, 5.92, 9.92], [5.21, 1.23, 9.99], [0.96, 3.46, 9.99], [7.8, 1.49, 10.04], [3.55, 3.21, 10.04], [2.1, 8.08, 11.13], [6.35, 6.0, 11.12], [2.15, 1.5, 11.41], [6.4, 3.19, 11.41], [8.45, 7.04, 12.06], [4.2, 7.04, 12.06], [8.5, 0.0, 12.11], [4.25, 4.69, 12.11], [4.25, 0.0, 12.11], [8.5, 4.69, 12.11], [0.05, 2.35, 12.16], [4.3, 2.35, 12.16], [6.34, 7.93, 12.81], [2.09, 6.14, 12.81], [6.4, 1.28, 13.07], [2.15, 3.41, 13.07], [0.67, 7.89, 14.17], [4.92, 6.21, 14.15], [3.21, 8.1, 14.2], [7.45, 6.01, 14.18], [1.09, 1.25, 14.21], [5.34, 3.44, 14.2], [3.65, 1.48, 14.24], [7.89, 3.18, 14.22], [6.15, 8.22, 15.42], [1.91, 5.97, 15.48], [6.53, 1.63, 15.69], [2.28, 3.04, 15.68], [4.08, 7.1, 16.27], [8.29, 6.99, 16.33], [3.67, 0.1, 16.44], [8.02, 4.57, 16.3], [8.42, 9.37, 16.11], [4.13, 4.7, 16.06], [4.47, 2.35, 16.33], [0.23, 2.34, 16.32], [1.85, 7.82, 17.38], [6.13, 6.21, 17.08], [1.44, 0.92, 18.08], [5.7, 3.87, 18.04], [4.78, 7.93, 18.32], [8.37, 5.96, 18.49], [7.59, 8.33, 18.35], [3.37, 5.84, 18.29], [5.7, 0.94, 18.12], [1.46, 3.9, 18.1], [7.88, 2.42, 18.4], [3.61, 2.39, 18.41], [7.99, 2.45, 31.36], [5.86, 4.01, 31.26], [5.87, 2.45, 29.12], [7.99, 4.01, 29.18], [8.0, 2.45, 26.95], [5.87, 4.02, 26.94], [5.87, 2.46, 24.72], [7.99, 4.0, 24.74], [7.99, 2.46, 22.52], [5.87, 4.03, 22.45], [5.87, 2.47, 20.35], [7.99, 4.06, 20.2], [3.74, 2.45, 31.36], [1.61, 4.01, 31.26], [1.62, 2.45, 29.12], [3.74, 4.01, 29.18], [3.75, 2.45, 26.95], [1.62, 4.02, 26.94], [1.62, 2.45, 24.72], [3.74, 4.01, 24.73], [3.75, 2.45, 22.51], [1.62, 4.0, 22.5], [1.63, 2.41, 20.36], [3.75, 4.05, 20.19], [7.99, 5.58, 31.36], [5.86, 7.14, 31.26], [5.87, 5.58, 29.12], [7.99, 7.14, 29.18], [8.0, 5.58, 26.95], [5.87, 7.14, 26.94], [5.86, 5.57, 24.73], [7.99, 7.14, 24.76], [7.98, 5.54, 22.58], [5.86, 7.12, 22.55], [5.87, 5.68, 20.17], [8.01, 7.13, 20.54], [3.74, 5.58, 31.36], [1.61, 7.14, 31.26], [1.62, 5.58, 29.12], [3.74, 7.14, 29.18], [3.75, 5.58, 26.95], [1.62, 7.14, 26.94], [1.62, 5.57, 24.74], [3.74, 7.13, 24.75], [3.76, 5.56, 22.54], [1.62, 7.14, 22.56], [1.64, 5.55, 20.41], [3.73, 7.19, 20.42], [7.99, 8.7, 31.36], [5.86, 0.88, 31.26], [5.87, 8.71, 29.12], [7.99, 0.89, 29.18], [8.0, 8.71, 26.95], [5.87, 0.89, 26.94], [5.87, 8.71, 24.75], [7.99, 0.9, 24.75], [8.0, 8.74, 22.61], [5.87, 0.91, 22.53], [5.88, 8.75, 20.45], [8.0, 0.84, 20.23], [3.74, 8.7, 31.36], [1.61, 0.88, 31.26], [1.62, 8.71, 29.12], [3.74, 0.89, 29.18], [3.75, 8.71, 26.95], [1.62, 0.89, 26.94], [1.62, 8.71, 24.74], [3.74, 0.9, 24.74], [3.74, 8.72, 22.58], [1.62, 0.88, 22.49], [1.61, 8.64, 20.28], [3.74, 0.82, 20.25]], "relaxed_positions_A": [[6.35, 8.01, 7.06], [2.1, 6.08, 7.04], [6.36, 1.52, 7.43], [2.1, 3.17, 7.43], [4.19, 7.02, 7.94], [8.45, 7.05, 7.94], [4.17, 9.37, 7.66], [8.43, 4.71, 7.66], [0.03, 0.02, 7.62], [4.28, 4.67, 7.63], [4.26, 2.34, 8.05], [0.02, 2.36, 8.05], [2.06, 7.97, 8.57], [6.31, 6.1, 8.56], [2.13, 1.18, 8.88], [6.38, 3.51, 8.87], [4.92, 7.91, 9.94], [0.66, 6.17, 9.94], [7.52, 8.16, 9.92], [3.28, 5.92, 9.92], [5.21, 1.23, 9.99], [0.96, 3.46, 9.99], [7.8, 1.49, 10.04], [3.55, 3.21, 10.04], [2.1, 8.08, 11.13], [6.35, 6.0, 11.12], [2.15, 1.5, 11.41], [6.4, 3.19, 11.41], [8.45, 7.04, 12.06], [4.2, 7.04, 12.06], [8.5, 0.0, 12.11], [4.25, 4.69, 12.11], [4.25, 0.0, 12.11], [8.5, 4.69, 12.11], [0.05, 2.35, 12.16], [4.3, 2.35, 12.16], [6.34, 7.93, 12.81], [2.09, 6.14, 12.81], [6.4, 1.28, 13.07], [2.15, 3.41, 13.07], [0.64, 7.88, 14.19], [4.9, 6.21, 14.18], [3.19, 8.13, 14.21], [7.45, 5.96, 14.21], [1.08, 1.24, 14.23], [5.33, 3.45, 14.24], [3.66, 1.5, 14.28], [7.9, 3.18, 14.28], [6.15, 8.22, 15.41], [1.9, 5.93, 15.45], [6.52, 1.63, 15.74], [2.27, 3.05, 15.74], [4.04, 7.1, 16.3], [8.3, 6.98, 16.34], [3.75, 0.11, 16.48], [8.03, 4.57, 16.43], [8.39, 9.37, 16.13], [4.11, 4.7, 16.1], [4.47, 2.37, 16.39], [0.22, 2.32, 16.38], [1.87, 7.81, 17.29], [6.13, 6.24, 17.11], [1.38, 0.82, 18.16], [5.64, 3.94, 18.13], [4.75, 7.88, 18.38], [8.67, 6.07, 18.48], [7.52, 8.28, 18.38], [3.29, 5.84, 18.36], [5.68, 0.9, 18.21], [1.45, 3.86, 18.2], [7.84, 2.43, 18.43], [3.58, 2.33, 18.45], [7.93, 2.41, 31.46], [5.8, 3.98, 31.36], [5.81, 2.42, 29.23], [7.93, 3.98, 29.28], [7.94, 2.42, 27.06], [5.81, 3.98, 27.05], [5.81, 2.42, 24.82], [7.94, 3.97, 24.84], [7.93, 2.42, 22.58], [5.81, 3.98, 22.54], [5.82, 2.45, 20.43], [7.95, 4.05, 20.23], [3.68, 2.41, 31.46], [1.55, 3.98, 31.36], [1.56, 2.42, 29.23], [3.68, 3.98, 29.28], [3.69, 2.42, 27.06], [1.56, 3.98, 27.05], [1.56, 2.42, 24.82], [3.69, 3.98, 24.84], [3.68, 2.41, 22.58], [1.56, 3.96, 22.58], [1.57, 2.35, 20.44], [3.69, 4.01, 20.22], [7.93, 5.54, 31.46], [5.8, 7.11, 31.36], [5.81, 5.55, 29.23], [7.93, 7.11, 29.28], [7.94, 5.55, 27.06], [5.81, 7.11, 27.05], [5.81, 5.53, 24.83], [7.93, 7.11, 24.86], [7.93, 5.51, 22.64], [5.8, 7.1, 22.63], [5.79, 5.66, 20.31], [7.93, 7.07, 20.55], [3.68, 5.54, 31.46], [1.55, 7.11, 31.36], [1.56, 5.55, 29.23], [3.68, 7.11, 29.28], [3.69, 5.55, 27.06], [1.56, 7.11, 27.05], [1.56, 5.54, 24.83], [3.68, 7.11, 24.86], [3.69, 5.52, 22.62], [1.55, 7.11, 22.64], [1.59, 5.52, 20.51], [3.68, 7.16, 20.48], [7.93, 8.67, 31.46], [5.8, 0.85, 31.36], [5.81, 8.67, 29.23], [7.93, 0.85, 29.28], [7.94, 8.67, 27.06], [5.81, 0.86, 27.05], [5.8, 8.68, 24.83], [7.94, 0.86, 24.84], [7.93, 8.7, 22.65], [5.81, 0.87, 22.59], [5.82, 8.7, 20.51], [7.94, 0.8, 20.24], [3.68, 8.67, 31.46], [1.55, 0.85, 31.36], [1.56, 8.67, 29.23], [3.68, 0.85, 29.28], [3.69, 8.67, 27.06], [1.56, 0.86, 27.05], [1.55, 8.69, 24.83], [3.68, 0.86, 24.84], [3.67, 8.69, 22.64], [1.55, 0.85, 22.56], [1.54, 8.55, 20.37], [3.69, 0.77, 20.29]], "largest_force_eV_per_A": 0.032}, "notes_on_the_results": {"warnings": ["The joined cell has rearranged, moving an atom of Al in FeAl₃Si₂ by 1.2 Å, and another search could end elsewhere."]}, "run_times": ["structure search with the learned potential PET-MAD and D3 (144 atoms): 354 s on 16 vCPUs (AMD EPYC).", "r²SCAN+rVV10 relaxation of a slab in our DFT code, 5 runs (72 to 144 atoms): 60 to 541 s each on 16 vCPUs (AMD EPYC, Intel Xeon).", "r²SCAN+rVV10 single point of a slab in our DFT code, 5 runs (72 to 144 atoms): 58 to 540 s each on 16 vCPUs (AMD EPYC, Intel Xeon)."]}